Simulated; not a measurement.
{"material": "amorphous Si₆₆B₃₄ oxynitride with 39% N", "nominal_atomic_percent": {"B": 13.43, "N": 23.59, "O": 36.9, "Si": 26.07}, "how_its_cells_were_made": "The learned potential PET-MAD-S 1.6 cooled 6 melts of about 99 atoms (starting temperature 3900 to 4400 K) at 110 to 120 K/ps, with its pressure corrected to DFT's, to 45% of their starting temperature, and then to 300 K in a few ps. VASP, in r²SCAN+rVV10 without spin, then relaxed each glass's atoms and volume at 0 K. Springs kept the hot anions from pairing. So fast a quench leaves more disorder than a real glass has, and the composition may really crystallise or unmix.", "caution": "Some of these results are doubtful; see the notes after them.", "cells": 6, "density": {"method": "The volume that VASP's r²SCAN+rVV10 gave after the learned potential's quench.", "known_error": "It was 4% from the measured density (root mean square) in 45 oxide glasses and dense films.", "caution": "Some of these results are doubtful; see the notes after them.", "g_per_cm3": 2.4, "notes_on_the_results": {"caution": ["In cell 3, 8% of the volume lies over 2.2 Å from any atom, where another cell of this glass has 2%. Such holes can put the density, the conductivity and the dielectric constants far under a dense film's."]}}, "thermal_conductivity": {"method": "Calculated by the harmonic theory of Allen and Feldman, in r²SCAN+rVV10 without spin, by our plane-wave PAW DFT code. That relaxed each cell's atoms again at its volume, to 0.003 eV/Å, and found its force constants by perturbation theory, at 500 eV and Γ. They were interpolated to 4×4×4 wavevectors, with the long-ranged forces of the Born charges. A mode's diffusivity sums its couplings to the others by the heat flux, and we gave that sum's delta function a Gaussian's standard deviation of 1.8 to 2 meV, which is four spacings of the lower half of the modes. The modes have Bose–Einstein statistics, and the structure is frozen at every temperature. Anharmonicity, the long free paths of sound waves, any electrons' heat and a film's interfaces are left out.", "known_error": "It usually reads low, and it failed its check on films. For about 55 bulk oxide glasses at room temperature, it gave a median 0.8 of the measured value, and 0.65 to 1.1 for eight in ten. About a quarter of those were measured as diffusivities, which we multiplied by our own heat capacities. For 19 oxide and nitride films the median was 0.8 too, but that range was 0.5 to 1.6, and it predicted the changes between one laboratory's films no better than assuming none. In–Zn and In–Ga–Zn oxides read 0.45 to 0.75, and no oxide of Hf or Zr could be checked. Other temperatures are nearly unchecked, and the cold values can be much lower still, as Si₃N₄'s was at 100 K.", "numerical_tests": "In tests on three to fourteen oxide cells each, other k-points, a higher cutoff or HSE06 moved the value at 300 K by under 2%. Twice the atoms moved Al₂O₃'s by 2%, and SiO₂'s by −1 ± 8%. VASP's force constants, with our own sum, agreed within 3% in two cells.", "at_300_k_w_per_m_k": 0.95, "its_standard_error_over_the_cells": 0.04, "by_cell_at_300_k_w_per_m_k": {"1": 0.965, "2": 1.04, "3": 0.744, "4": 0.976, "5": 1.01, "6": 0.962}, "thermal_diffusivity_at_300_k_mm2_per_s": 0.523, "by_temperature_w_per_m_k": {"100 K": 0.41, "150 K": 0.608, "200 K": 0.755, "250 K": 0.865, "300 K": 0.95, "400 K": 1.07, "500 K": 1.15, "600 K": 1.2}}, "minimum_thermal_conductivity": {"method": "Cahill and Pohl's formula, for comparison, with the speeds of sound from Voigt's averages of VASP's r²SCAN+rVV10 elastic constants. For those a learned potential proposed how the ions follow a strain.", "known_error": "For about 75 oxides and nitrides, the value at 300 K was a median 1.0 times the measured one, and 0.7 to 1.6 for eight in ten. Such cells' Young's moduli average about a fifth under the measured ones, so the speeds are probably a tenth low.", "longitudinal_and_transverse_speeds_km_per_s": [7.31, 4.21], "at_300_k_w_per_m_k": 1.3, "at_high_temperature_w_per_m_k": 1.6}, "thermodynamics": {"method": "Our harmonic sums over the same r²SCAN+rVV10 modes of our DFT code, at constant volume.", "known_error": "They weren't checked against measurements. They leave out anharmonicity, expansion, the glass transition and the configurational entropy.", "heat_capacity_j_per_g_k": {"100 K": 0.231, "150 K": 0.386, "200 K": 0.526, "250 K": 0.649, "300 K": 0.755, "400 K": 0.921, "500 K": 1.04, "600 K": 1.12}, "vibrational_entropy_at_300_k_j_per_k_and_mole_of_atoms": 11.6, "zero_point_energy_mev_per_atom": 116.0}, "vibrations": {"method": "Our sums over the same harmonic r²SCAN+rVV10 modes and Allen–Feldman diffusivities of our DFT code, with the cells pooled. A participation ratio is 1 where all atoms share a mode's energy equally.", "known_error": "They weren't checked against measurements. In four cells of various glasses, VASP's wavenumbers agreed within about 5 cm⁻¹ (root mean square). So small a cell describes the lowest band poorly, and overstates a localised mode's participation ratio.", "columns": ["per cent of the modes", "their mean diffusivity in mm²/s", "per cent of the conductivity at 300 K", "their mean participation ratio at Γ", "per cent of the infrared intensity at Γ, by the Born charges of every cell"], "by_wavenumber_per_cm": {"0 to 100": [3.4, 1.024, 12.1, 0.37, 0.0], "100 to 200": [9.8, 0.758, 24.8, 0.45, 0.2], "200 to 300": [10.5, 0.648, 21.2, 0.45, 0.6], "300 to 400": [11.5, 0.528, 17.0, 0.46, 2.4], "400 to 500": [10.5, 0.391, 10.0, 0.44, 5.2], "500 to 600": [7.1, 0.329, 4.8, 0.38, 3.6], "600 to 700": [7.6, 0.293, 3.7, 0.3, 3.8], "700 to 800": [7.4, 0.269, 2.6, 0.31, 6.9], "800 to 900": [6.8, 0.198, 1.4, 0.25, 10.8], "900 to 1000": [6.0, 0.168, 0.8, 0.19, 13.4], "1000 to 1100": [6.0, 0.195, 0.7, 0.16, 16.6], "1100 to 1200": [5.0, 0.183, 0.4, 0.14, 8.9], "1200 to 1300": [3.4, 0.173, 0.2, 0.11, 9.7], "1300 to 1400": [2.5, 0.241, 0.1, 0.09, 9.8], "1400 to 1500": [1.8, 0.208, 0.1, 0.07, 4.6], "1500 to 1600": [0.2, 0.099, 0.0, 0.03, 0.2], "1700 to 1800": [0.1, 0.026, 0.0, 0.02, 0.3], "1800 to 1900": [0.1, 0.06, 0.0, 0.02, 0.7], "1900 to 2000": [0.3, 0.036, 0.0, 0.02, 1.9], "2000 to 2100": [0.1, 0.05, 0.0, 0.02, 0.4]}}, "dielectric_response": {"method": "Perturbation theory in r²SCAN+rVV10 by our DFT code, on a shifted 2×2×2 mesh, with the ions' part from the harmonic modes at Γ. One soft mode can dominate that part in a cell, so these are medians over every cell.", "known_error": "These weren't themselves checked against measurements. In 356 oxide cells both constants were a median 2% above those of a method in VASP, whose static constant erred by about 25% against measured oxides. That one was 1.6 to 1.8 times too high for five of nine films with much La or Zr, and only 0.4 to 0.6 of the four highest measured constants, those of Nb₂O₅, SrTa₂O₆, LaLuO₃ and a bismuth borate.", "electronic_dielectric_constant": 2.79, "static_dielectric_constant": 5.06, "mean_born_charges_e": {"B": 2.09, "N": -2.05, "O": -1.75, "Si": 3.25}}, "notes_on_the_results": {"caution": ["In these cells, as last relaxed in r²SCAN+rVV10 by our DFT code, boron has only two neighbours within 2 Å at 10 of 80 sites. The learned potential's fast quench often leaves such atoms, which a real glass needn't have. In r²SCAN+rVV10, cells with them typically have a harmonic mode at 1,800 to 2,100 cm⁻¹, which cells without them lack."]}, "run_times": ["r²SCAN+rVV10 relaxation, perturbation theory with a field and Allen–Feldman sums in our DFT code, 6 runs (96 to 101 atoms): 315 to 422 s each on 16 vCPUs (AMD EPYC)."]}